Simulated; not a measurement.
{"formula": "Hf5Ge3N", "space_group": "P6_3/mcm", "property": "relaxed structure and formation energy", "method": {"name": "r²SCAN", "program": "dft", "known_error": "On alloys and other crystals with few anions or none in our tests, it missed measured formation enthalpies by 0.05 eV per atom and volumes by 1.5% on average. Its competing phases and elements may have used any of our builds. Put on one zero, their energies agreed within 0.13 meV per atom in nine of ten, but about one magnetic run in fifty ended in another state."}, "notes": ["A learned potential took the relaxation's first steps, and DFT finished it. No distortion of lower symmetry was looked for, except any that an order of spins or orbitals brings, so the crystal may be unstable against one.", "The values with spin–orbit coupling rest on a further run, with no atom moved. All the others leave it out.", "The hull is built from a list of measured and predicted phases of these elements, in the same method. Most of those were relaxed by a learned potential and then loosely by DFT, which in a few left the potential's cell as it was.", "In our tests the cohesive energies of 22 transition metals missed by 0.4 eV per atom on average, and a compound carries its elements' errors in proportion.", "The states at the Fermi level are averaged over about 0.1 eV.", "A label such as Hf1 counts that element's sites, in the structure's order.", "The formation energy is relative to hcp Hf, diamond Ge and N₂ molecules.", "Our list of phases has no other structure of this formula, so none was compared."], "values": {"formation_energy_eV_per_atom": -1.062, "energy_above_hull_meV_per_atom": 0, "cohesive_energy_eV_per_atom": 6.42, "band_gap_eV": 0.0, "states_at_fermi_level_per_eV_per_atom": 0.32, "unenhanced_sommerfeld_coefficient_mJ_per_K2_per_mol_of_atoms": 0.76, "density_g_per_cm3": 12.44, "volume_Å3_per_atom": 16.67, "magnetic_order": "none", "formation_energy_with_spin_orbit_eV_per_atom": -1.063, "band_gap_with_spin_orbit_eV": 0.0, "states_at_fermi_level_with_spin_orbit_per_eV_per_atom": 0.33, "dimensions_of_bonding": 3, "is_polar": false, "nearest_neighbours_Å": {"Hf–N": 2.31, "Hf–Ge": 2.77}, "neighbours": {"Hf1": "6 Ge at 2.77 Å and 8 Hf (2 at 2.79 and 6 at 3.40 Å)", "Hf2": "2 N at 2.31 Å (74° apart), 5 Ge (2 at 2.77, 1 at 2.86 and 2 at 3.10 Å) and 10 Hf (2 at 3.19, 4 at 3.34 and 4 at 3.40 Å)", "Ge": "9 Hf (6 at 2.77, 1 at 2.86 and 2 at 3.10 Å)", "N": "6 Hf at 2.31 Å [NHf₆ octahedron]"}, "shortest_distances_of_other_pairs_Å": {"Ge–Ge": 3.18}, "lowest_mixture_of_other_formulas": [{"formula": "Hf5Ge4", "space_group": "Pnma", "share_of_atoms": 0.5, "formation_energy_eV_per_atom": -0.763, "structure_is_from": "the Materials Project"}, {"formula": "Hf3Ge2", "space_group": "P4/mbm", "share_of_atoms": 0.278, "formation_energy_eV_per_atom": -0.759, "structure_is_from": "the Materials Project"}, {"formula": "HfN", "space_group": "P6_3/mmc", "share_of_atoms": 0.222, "formation_energy_eV_per_atom": -1.918, "structure_is_from": "OQMD"}], "energy_above_that_mixture_meV_per_atom": -44}, "structure": {"cell": {"a": 7.88, "c": 5.581}, "sites": [["Hf", "4d", "1/3", "2/3", 0], ["Hf", "6g", 0.2334, 0, 0.25], ["Ge", "6g", 0.5964, 0, 0.25], ["N", "2b", 0, 0, 0]], "relaxed_in": "r²SCAN", "before_relaxation": {"source": "a guess, made by putting other elements into a known structure and scaling its cell", "space_group": "P6_3/mcm", "cell": {"a": 7.902, "c": 5.601}, "sites": [["Hf", "4d", "1/3", "2/3", 0], ["Hf", "6g", 0.2348, 0, 0.25], ["Ge", "6g", 0.595, 0, 0.25], ["N", "2b", 0, 0, 0]]}}, "notes_on_the_results": {"notes": ["The HfN in the mixture lies 39 meV per atom below a measured form, which is in space group Fm-3m (COD 1539063).", "No lower state came from starting with parallel or opposed spins."]}, "run_times": {"relaxation_and_ground_state": ["The learned potential PET-MAD, first guess at the structure, which DFT may not use (18 atoms): 12 s on 4 vCPUs (AMD EPYC).", "r²SCAN single point, 4 runs (18 atoms): from 16 s (175 k-points, light settings) to 30 s (36 k-points, spin-polarised) on 4 vCPUs (AMD EPYC), summing to 93 s.", "r²SCAN single point, 9 runs: from 10 s (18 atoms, 175 k-points, spin-polarised, light settings) to 71 s (36 atoms, 126 k-points, spin-polarised, light settings) on 16 vCPUs (AMD EPYC), summing to 4.0 min.", "r²SCAN relaxation, 2 runs (18 atoms): 12 s (175 k-points, 5 steps) and 20 s (441 k-points, 4 steps) on 16 vCPUs (AMD EPYC).", "r²SCAN single point with band energies (18 atoms, 175 k-points, bands at 96 k-points): 21 s on 16 vCPUs (AMD EPYC).", "r²SCAN single point with density of states (18 atoms, 96 k-points, 768-point k-mesh for the density of states): 16 s on 16 vCPUs (AMD EPYC).", "r²SCAN+SOC single point with density of states (18 atoms, 96 k-points, 768-point k-mesh for the density of states): 68 s on 16 vCPUs (AMD EPYC).", "Together these used 1.8 vCPU-hours."]}}